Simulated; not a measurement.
{"formula": "Pd5Cu6Au", "space_group": "Cmmm", "property": "electric field gradients and quadrupole couplings", "method": {"name": "r²SCAN", "program": "dft", "known_error": "In our tests on 74 crystals, 83 quadrupole couplings of various elements lay typically 10% from the measured ones, and within 25% four times in five, though small ones can be far off."}, "notes": ["Spin–orbit coupling is left out, which can move the gradients at and beside Au. In our tests it moved some heavy elements' by next to nothing, and Bi's in Bi₂Se₃ by over half."], "caution": "Some of these results are doubtful; see the notes after them.", "values": {"sites": null}, "structure": {"cell": {"a": 4.227, "b": 12.683, "c": 6.001}, "sites": [["Pd", "2a", 0, 0, 0], ["Pd", "4i", 0, 0.3332, 0], ["Pd", "4j", 0, 0.3334, 0.5], ["Cu", "4l", 0, 0.5, 0.2448], ["Cu", "8n", 0, 0.1681, 0.2477], ["Au", "2d", 0, 0, 0.5]], "relaxed_in": "r²SCAN", "starting_structure": "a calculated one from the Open Quantum Materials Database"}, "ground_state": {"method": "r²SCAN", "program": "dft", "energy_above_hull_meV_per_atom": 0, "magnetic_order": "none"}, "notes_on_the_results": {"notes": ["The gradients are for atoms at rest. Vzz is the tensor's principal value of largest size, in 10²¹ V/m², and η its asymmetry. C_Q is the size of eQVzz/h, for ¹⁹⁷Au, which has spin 3/2 and Q = +547 mb (Stone, IAEA, INDC(NDS)-0833, 2021). A site's number counts its element's sites in the structure's order. None is given as a value, since a gradient at Au didn't settle.", "The gradient at Au didn't settle, since its Vzz of about +0.26 changes by 0.19 on a coarser mesh of k-points.", "Vzz at other sites: Pd1 +1.61, Pd2 −0.21, Pd3 −0.67, Cu1 +0.17, Cu2 +0.28. Vzz at Pd2 and Cu1 is unsure, since it changes much with the k-points.", "At another element's site that isn't called unsure, a coarser mesh of k-points may change the gradient by up to a quarter, or by 0.04 × 10²¹ V/m² where it is small."]}, "run_times": {"this_property": ["r²SCAN single point with electric field gradients (12 atoms, 1,152 k-points, 800 eV cutoff): 52 s on 16 vCPUs (AMD EPYC).", "r²SCAN single point with electric field gradients (12 atoms, 540 k-points, 800 eV cutoff): 2.2 min on 4 vCPUs (AMD EPYC).", "Together these used 23 vCPU-minutes."]}}